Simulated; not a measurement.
{"formula": "KPdHCl6", "space_group": "P-1", "property": "band gap", "method": {"name": "HSE06, without phonons or spin–orbit coupling, but for the values that name the coupling", "program": "dft", "known_error": "We have no test on such crystals, and in our tests on nine compounds of Pd, Pt or Ir without moments, none an oxide, fluoride or chloride, HSE06 missed the measured gap by 0.3 eV on average, either way."}, "notes": ["HSE06's band edges were sought on its k-mesh, at points where the ground state's bands lie at or near their edges, and where its own levels pointed to a narrower gap. So a place that symmetry doesn't fix is usually taken from those bands, and is only rough.", "Coordinates of k are in the reciprocal axes of the conventional cell."], "caution": "The crystal's structure or ground state is in some doubt; see the notes after the results.", "values": {"band_gap_eV": 2.15, "gap_type": "indirect", "valence_top_at": "zone-boundary point k = (0.5, −0.5, 0)", "conduction_bottom_at": "zone-boundary point k = (0.5, 0.5, 0.5)", "least_direct_gap_eV": 2.23, "least_direct_gap_at": "near k = (0.18, −0.25, 0.16)", "band_gap_with_spin_orbit_eV": 2.15}, "structure": {"cell": {"a": 5.86, "b": 5.907, "c": 6.335, "alpha": 74.87, "beta": 75.58, "gamma": 93.33}, "sites": [["K", "1a", 0, 0, 0], ["Pd", "1h", 0.5, 0.5, 0.5], ["H", "1g", 0, 0.5, 0.5], ["Cl", "2i", 0.2596, 0.5542, 0.8316], ["Cl", "2i", 0.1654, 0.3125, 0.4488], ["Cl", "2i", 0.4353, 0.8597, 0.2797]], "relaxed_in": "r²SCAN+rVV10", "starting_structure": "a calculated one from the Alexandria database"}, "ground_state": {"method": "r²SCAN+rVV10", "program": "dft", "energy_above_hull_meV_per_atom": 50, "band_gap_eV": 1.18, "magnetic_order": "none"}, "notes_on_the_results": {"notes": ["Spin–orbit coupling doesn't change the gap in r²SCAN on this structure, and so is taken not to change HSE06's.", "The remaining notes are on the crystal's structure and ground state.", "The crystal's relaxation moved far from the starting structure."]}, "run_times": {"this_property": ["HSE06 single point with band energies (9 atoms, 100 k-points, bands at 7 k-points): 25 s on 16 vCPUs (Intel Xeon).", "r²SCAN single point (9 atoms, 48 k-points): 11 s on 4 vCPUs (Intel Xeon).", "r²SCAN single point (9 atoms, 200 k-points): 7 s on 16 vCPUs (Intel Xeon).", "r²SCAN single point with band energies (9 atoms, 48 k-points, bands at 180 k-points): 8 s on 16 vCPUs (Intel Xeon).", "r²SCAN single point with band energies, 2 runs (9 atoms, 48 k-points): 10 s (bands at 15 k-points) and 19 s (bands at 60 k-points) on 4 vCPUs (Intel Xeon).", "r²SCAN+SOC single point with band energies (9 atoms, 48 k-points, with a search for the band edges over many further k-points): 11 s on 16 vCPUs (Intel Xeon).", "Together these used 16 vCPU-minutes.", "Of these, the runs added for a study of the band edges with spin–orbit coupling (methods run: r²SCAN, r²SCAN+SOC) used 9.6 vCPU-minutes.", "A calculation may also rest on runs that weren't added for it."]}}